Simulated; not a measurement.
{"formula": "CoMn2Se4", "space_group": "C2/m", "property": "magnetocrystalline anisotropy and orbital moments", "method": {"name": "r²SCAN with spin–orbit coupling, in the projected form, by second variation, summed by tetrahedra, without the spins' canting", "program": "dft", "known_error": "On 20 ferromagnetic metals in our tests, given their measured structures and orders, it had the measured easy direction for 16 and the anisotropy constant within a factor of two for 10, but another order can reverse its sign. r²SCAN has no unique form for spins that can tilt. On 60 random magnets with small cells, in the DFT code but with smearing, older PAW data and coarser k-meshes, the spin–orbit part in its multicollinear form, which we trust less, differed from the projected form's by a median of 21%, and had the other sign for 6."}, "notes": ["The anisotropy field is 2K/M, the magnetic hardness is √(K/μ₀M²), and the bound on the energy product is for a coercivity as large as that field.", "The anisotropy is for 0 K, and includes the dipolar energy. We haven't tested the orbital moments against measurements.", "An element's sites are numbered as they come in the structure.", "The remaining notes are on the crystal's structure and ground state.", "Without a U, r²SCAN can turn an insulating sulfide or selenide with moments into a metal, as r²SCAN did GaV₄S₈ in our tests, though most such metals had no gap in HSE06 either.", "r²SCAN can give a metal moments that are too large, or that the real one lacks, and can choose the wrong order."], "caution": "Some of these results are doubtful; see the notes after them.", "values": {"anisotropy_constant_MJ_per_m3": 0.085, "anisotropy_energy_meV_per_magnetic_atom": 0.023, "easy_axis": "[0.39 0 1]", "hard_axis": "[1 0 −0.92]", "direction_is_clear_of_the_k_point_error": true, "anisotropy_field_T": 0.27, "magnetic_hardness_parameter": 0.41, "bound_on_the_energy_product_kJ_per_m3": 112, "spin_magnetisation_T": 0.79, "orbital_moments_μB": {"spins along [0.39 0 1]": {"Co": 0.055, "Mn": 0.023, "Se1": 0.02, "Se2": 0.013}, "spins along b": {"Co": 0.054, "Mn": 0.024, "Se1": 0.018, "Se2": 0.016}}}, "structure": {"cell": {"a": 12.697, "b": 3.735, "c": 6.389, "beta": 119.35}, "sites": [["Co", "2a", 0, 0, 0], ["Mn", "4i", 0.2605, 0, 0.279], ["Se", "4i", 0.112, 0, 0.4409], ["Se", "4i", 0.3725, 0, 0.029]], "relaxed_in": "r²SCAN", "starting_structure": "a calculated one from the Alexandria database"}, "ground_state": {"method": "r²SCAN", "program": "dft", "energy_above_hull_meV_per_atom": 68, "magnetic_order": "ferromagnetic"}, "notes_on_the_results": {"notes": ["Spin–orbit coupling is added to the collinear state by second variation. In r²SCAN the spin moments within atomic spheres are Co 1.32, Mn 3.91, Se1 −0.12, Se2 −0.11 μB. The magnetic atoms are taken to be those of Co and Mn.", "The easiest direction is [0.39 0 1]. Spins along b cost 0.0233 meV per magnetic atom more, and along [1 0 −0.92], the hardest, 0.0880. The barrier between the first two is K = 0.085 MJ/m³, to within about 0.028 from the k-points and how they are summed.", "In meV per magnetic atom, the energy along b less that along [0.39 0 1] is made of +0.0243 from spin–orbit coupling in second variation with smearing, +0.0069 from removing the smearing and −0.0079 from the dipolar fields between the atoms (without a sample's shape). Half the change in each element's spin–orbit energy is Co −0.0353, Mn −0.0190, Se +0.0768. That splits what two elements cause together equally between them, and would add up to the first part if second order were exact.", "Orbital moments are means over a site's atoms, projected on orthogonalised (Löwdin) atomic orbitals, in second variation, and positive where parallel to the atom's spin.", "The elements' parts nearly cancel, so second variation may be far off a self-consistent result.", "The dipolar part is summed over the spin density of the run without spin–orbit coupling. It leaves out each atom's field on itself, taking an atom to be all the points that lie nearest to it.", "In its projected form, r²SCAN sees the spin density only along the direction that is being tested, so a tilt of the spins away from that direction has no exchange field. Symmetry lets the spins cant when they lie along some of these directions. The projected form leaves out the energy of that canting, which can exceed the whole anisotropy, and reverse its sign.", "The finest k-mesh has 9,720 points. The directions' energies are summed on it by tetrahedra, which have no smearing but converge more slowly with the k-mesh. The density, the spin and orbital moments and the elements' shares have a Gaussian smearing of 0.1 eV. The PAW data and the cutoff, of 561 eV, are the defaults of the DFT code."]}, "run_times": {"this_property": ["r²SCAN single point (7 atoms, 360 k-points, spin-polarised): 78 s on 4 vCPUs (Intel Xeon).", "NumPy and SciPy, dipolar sum over the spin density: 5 s on 4 vCPUs (Intel Xeon).", "r²SCAN single point with force-theorem magnetic anisotropy, continued from the converged state, 2 runs (7 atoms, 360 k-points, spin-polarised): 9.1 min (2,880-point k-mesh for the non-self-consistent bands) and 25 min (9,720-point k-mesh for the non-self-consistent bands) on 4 vCPUs (Intel Xeon).", "Together these used 2.4 vCPU-hours."]}}